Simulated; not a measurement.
{"formula": "CuInSiS4", "space_group": "I-4", "property": "point defect", "of": {"defect": "In vacancy"}, "method": {"name": "HSE06 supercell at one k-point, with the atoms held where r²SCAN left them after a search in PBEsol, and corrected for its size", "program": "VASP 6.6.1, with our DFT code for the band gap and the permittivities, and pydefect 0.10.1 for the correction", "known_error": "This sort of defect wasn't checked systematically, but donors' levels deeper than 0.1 eV were 0.3 eV from measured ones on average, and anion vacancies' 0.5 eV; it binds localised holes less deeply than our study in r²SCAN, by up to 2 eV in the widest gaps."}, "notes": ["Charges from +3 to −3 were calculated, in a supercell of 56 atoms whose images lie 11.2 Å apart. There, at one mean-value k-point, away from Γ, VASP relaxed 44 defect structures with PBEsol, and then, with r²SCAN, the best at each charge that the defect held. A relaxation stops, often at its first step in the second functional, once it is predicted to gain under 4 meV more in the first or 8 meV in the second, and that gain is counted. One that runs out of steps may have up to 50 meV left. The size correction (after Kumagai and Oba) uses a static permittivity of 8.7 to 9.6 by axis.", "VASP then ran HSE06 on six of the defect's structures and on the perfect cell, with the atoms held. Those are the states that were stable in r²SCAN or might become so, and the hybrid hasn't tested any other charge. The valence-band top is the perfect cell's highest level, moved by r²SCAN's step from its k-point to the true top, and the gap of 2.7 eV is HSE06's by our DFT code.", "At a charge of −1 or above, the vacancy's holes can bond the anions around it in many ways. So further starting structures brought those anions together, or moved one towards the empty site. The most promising new structures, if any, were also relaxed in r²SCAN, and count where it finds them clearly lower. A still lower one isn't ruled out.", "Only the nearest neighbours are listed, so longer bonds may be left out.", "The remaining notes are on the crystal's structure and ground state.", "r²SCAN puts Cu's and Ag's filled d levels too high, so such a compound's gap is typically 0.6 to 1.1 eV too narrow, and can close."], "caution": "Some of these results are doubtful; see the notes after them.", "values": {"host_band_gap_eV": 2.72, "stable_charges": [1, -1, -2, -3], "further_charges_may_be_stable": true, "transition_levels": [{"charges": "+1/-1", "above_valence_band_eV": null, "below_conduction_band_eV": null}, {"charges": "-1/-2", "above_valence_band_eV": null, "below_conduction_band_eV": null}, {"charges": "-2/-3", "above_valence_band_eV": null, "below_conduction_band_eV": null}]}, "structure": {"cell": {"a": 5.597, "c": 9.74}, "sites": [["Cu", "2a", 0, 0, 0], ["In", "2b", 0, 0, 0.5], ["Si", "2c", 0, 0.5, 0.25], ["S", "8g", 0.2167, 0.2547, 0.1375]], "relaxed_in": "r²SCAN", "starting_structure": "a calculated one, made by putting other elements into a structure from the Materials Project or the Crystallography Open Database and relaxing it with the learned potential PET-OMat"}, "ground_state": {"method": "r²SCAN", "program": "our DFT code", "energy_above_hull_meV_per_atom": 0, "magnetic_order": "none"}, "notes_on_the_results": {"notes": ["A hybrid can put a charge's structures and spins in another order than r²SCAN does, and tends to favour bonds between anions. So any other one that r²SCAN had relaxed was to be repeated too, if by r²SCAN's differences of energy it would come within 0.2 eV of being stable in HSE06, within 0.5 eV at a charge that HSE06 hadn't yet run, or within 0.8 eV where it has more such bonds than r²SCAN's choice. Three such states at a charge of +3 and +2 were left out, since r²SCAN holds their carriers only loosely. One of them may be stable all the same. No other came so near.", "As the Fermi level rises through the gap, the defect's charge goes from +1 to −1, then −2, then −3.", "At a charge of −3, its 4 nearest S (at first 2.49 Å away) move about 0.1 Å inwards. At a charge of −2, with one unpaired electron and 64% of the atoms' spin on one S and one Cu, its 4 nearest S (at first 2.49 Å away) move about 0.15 Å inwards. At a charge of −1, one S atom nearby moves 1.1 Å towards the site, and then has 1 S at 2.08 Å and 1 Si at 2.20 Å, while one other S atom moves 1.1 Å towards the site. At a charge of +1, one S atom nearby moves 3.0 Å, into the empty site, and then has 2 S at 2.05 to 2.17 Å.", "The study in r²SCAN has these doubts, which the hybrid hasn't tested. With the Fermi level at the conduction-band bottom, Cu on In's site and a distant vacancy of Cu together may cost less, so there this vacancy may turn into such a pair. With the Fermi level at the valence-band top, Si on In's site and a distant vacancy of Si together cost 1.2 eV less, so there this vacancy may turn into such a pair.", "The charge −2 is stable by only 0.05 eV, which is within this method's error, so it may not be stable at all. HSE06 often makes so wide a gap too narrow, by a few tenths of an eV or, in the widest, by over 2 eV, so levels may lie further from one edge or both than is given, and one just inside the true gap may be missed.", "Separate calculations, on this crystal or similar ones, suggest that, at a charge of +1, −1, −2 or −3, the vacancy may have a lower structure than this search found. So the values that this is estimated to change most aren't given, and others may be off by some tenths of an eV. The other values and notes are for the structures that were found, which may persist behind a barrier that wasn't calculated."]}, "run_times": {"this_property": ["Our DFT code, r²SCAN single point (7 atoms, 4×4×4 k-mesh): 5 s on 4 vCPUs (Intel Xeon 6975P-C).", "Our DFT code, HSE06 single point with band energies (7 atoms, 4×4×4 k-mesh, bands at 1 k-point): 21 s on 16 vCPUs (AMD EPYC).", "Our DFT code, r²SCAN single point with band energies (7 atoms, 128 k-points, bands at 4 k-points): 6 s on 4 vCPUs (Intel Xeon 6975P-C).", "Our DFT code, r²SCAN DFPT Γ-point phonons, permittivity and Born charges with their ground state (7 atoms, 5×5×5 k-mesh, further k-points of its own for the field's response): 25 s on 16 vCPUs (AMD EPYC).", "pydefect, finite-size charge corrections, 61 runs: 2 to 3 s each on 4 vCPUs, summing to 2.1 min.", "Its runs, timed or not, include those on the perfect crystal, and the semilocal search for the defect's structures."]}}